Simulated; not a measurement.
{"formula": "MgICl", "space_group": "C2/m", "property": "Bader charges", "method": {"name": "r²SCAN+rVV10, with Bader's analysis of the density", "program": "our DFT code", "known_error": "In our tests on over 100 crystals, our DFT code's and VASP's mean charges of an element differed by 0.01 e in the median, and by about 0.3 e at most, in perchlorates, where our DFT code's match a calculation with all the electrons."}, "notes": ["A Bader charge is not an oxidation state: in a salt it's usually smaller, and in an alloy it also counts how the atoms share the space.", "Our own script averages the atoms' charges, and gives any maximum of the density on a bond between two like atoms of a non-metal or metalloid to those atoms.", "The values leave out spin–orbit coupling.", "The remaining notes are on the crystal's structure and ground state.", "The gap of a halide in r²SCAN+rVV10 is typically 25 to 35% too narrow, by our tests.", "With spin–orbit coupling a gap in r²SCAN+rVV10 is usually too narrow, so it needn't be nearer the real one than the gap without."], "values": {"mean_charges_e": {"Mg": 1.71, "I": -0.81, "Cl": -0.9}, "mean_basin_volumes_Å3": {"Mg": 6.0, "I": 47.4, "Cl": 31.5}}, "structure": {"cell": {"a": 13.783, "b": 3.945, "c": 6.65, "beta": 109.84}, "sites": [["Mg", "4i", 0.2505, 0, 0.2364], ["I", "4i", 0.3852, 0, 0.6761], ["Cl", "4i", 0.1518, 0, 0.8451]], "relaxed_in": "r²SCAN+rVV10", "starting_structure": "a calculated one from the Alexandria database"}, "ground_state": {"method": "r²SCAN+rVV10", "program": "our DFT code", "energy_above_hull_meV_per_atom": 21, "magnetic_order": "none"}, "run_times": {"this_property": ["Our DFT code, r²SCAN+rVV10 single point with Bader charges (6 atoms, 240 k-points): 28 s on 4 vCPUs (Intel Xeon)."]}}